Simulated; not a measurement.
{"formula": "AgSb3", "space_group": "R-3m", "property": "Bader charges", "method": {"name": "r²SCAN+rVV10, with Bader's analysis of the density", "program": "our DFT code", "known_error": "In our tests on over 100 crystals, our DFT code's and VASP's mean charges of an element differed by 0.01 e in the median, and by about 0.3 e at most, in perchlorates, where our DFT code's match a calculation with all the electrons."}, "notes": ["A Bader charge is not an oxidation state: in a salt it's usually smaller, and in an alloy it also counts how the atoms share the space.", "Our own script averages the atoms' charges, and gives any maximum of the density on a bond between two like atoms of a non-metal or metalloid to those atoms.", "Electrons between the atoms, as in an electride, count as an atom's unless the density has a maximum there.", "The values leave out spin–orbit coupling."], "structure": {"cell": {"a": 4.196, "c": 20.374}, "sites": [["Ag", "3a", 0, 0, 0], ["Sb", "3b", 0, 0, 0.5], ["Sb", "6c", 0, 0, 0.2576]], "relaxed_in": "r²SCAN+rVV10", "starting_structure": "a calculated one from the Alexandria database"}, "values": {"mean_charges_e": {"Ag": -0.13, "Sb": 0.04}, "mean_basin_volumes_Å3": {"Ag": 20.8, "Sb": 27.6}}, "ground_state": {"method": "r²SCAN+rVV10", "program": "our DFT code", "energy_above_hull_meV_per_atom": 110, "magnetic_order": "none"}, "run_times": {"this_property": ["Our DFT code, r²SCAN+rVV10 single point with Bader charges (4 atoms, 2,048 k-points): 22 s on 4 vCPUs (AMD EPYC)."]}}